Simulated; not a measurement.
{"formula": "ScPt5", "space_group": "Cmmm", "property": "relaxed structure and formation energy", "method": {"name": "r²SCAN", "program": "our DFT code", "known_error": "On alloys and other crystals with few anions or none in our tests, it missed measured formation enthalpies by 0.05 eV per atom and volumes by 1.5% on average. Its competing phases and elements may have used one too. Put on one zero, their energies agreed within 0.13 meV per atom in nine of ten, but about one magnetic run in fifty ended in another state."}, "notes": ["A learned potential took the relaxation's first steps, and DFT finished it. No distortion of lower symmetry was looked for, except any that an order of spins or orbitals brings, so the crystal may be unstable against one.", "The values with spin–orbit coupling rest on a further run, with no atom moved. All the others leave it out. In our tests on six compounds, our DFT code and VASP differed by 0.01 eV per atom on average in the coupling's effect on the formation energy.", "The hull is built from a list of measured and predicted phases of these elements, in the same method. Most of those were relaxed by a learned potential and then loosely by DFT, which in a few left the potential's cell as it was.", "In our tests the cohesive energies of 22 transition metals missed by 0.4 eV per atom on average, and a compound carries its elements' errors in proportion.", "The states at the Fermi level are averaged over about 0.1 eV.", "A label such as Pt1 counts that element's sites, in the structure's order.", "The formation energy is relative to hcp Sc (ferromagnetic in r²SCAN, unlike the real metal; the moments lower that metal by about 40 meV per Sc atom) and fcc Pt.", "Our list of phases has no other structure of this formula, so none was compared."], "values": {"formation_energy_eV_per_atom": -0.753, "energy_above_hull_meV_per_atom": 6, "cohesive_energy_eV_per_atom": 6.16, "band_gap_eV": 0.0, "states_at_fermi_level_per_eV_per_atom": 0.95, "unenhanced_sommerfeld_coefficient_mJ_per_K2_per_mol_of_atoms": 2.23, "density_g_per_cm3": 18.06, "volume_Å3_per_atom": 15.64, "magnetic_order": "none", "formation_energy_with_spin_orbit_eV_per_atom": -0.723, "band_gap_with_spin_orbit_eV": 0.0, "states_at_fermi_level_with_spin_orbit_per_eV_per_atom": 0.94, "dimensions_of_bonding": 3, "is_polar": false, "nearest_neighbours_Å": {"Sc–Pt": 2.76, "Pt–Pt": 2.77}, "neighbours": {"Sc": "12 Pt (4 at 2.76, 4 at 2.79 and 4 at 2.84 Å) [cuboctahedron]", "Pt1": "8 Pt (4 at 2.77 and 4 at 2.83 Å) and 4 Sc at 2.79 Å [cuboctahedron]", "Pt2": "2 Sc at 2.76 Å and 10 Pt at 2.77 to 2.90 Å [cuboctahedron]", "Pt3": "10 Pt at 2.77 to 2.85 Å and 2 Sc at 2.84 Å [cuboctahedron]"}, "shortest_distances_of_other_pairs_Å": {"Sc–Sc": 3.94}, "lowest_mixture_of_other_formulas": [{"formula": "ScPt8", "space_group": "I4/mmm", "share_of_atoms": 0.6, "formation_energy_eV_per_atom": -0.518, "structure_is_from": "OQMD"}, {"formula": "ScPt3", "space_group": "Pm-3m", "share_of_atoms": 0.4, "formation_energy_eV_per_atom": -1.119, "structure_is_from": "the Materials Project"}], "energy_above_that_mixture_meV_per_atom": 6}, "structure": {"cell": {"a": 3.938, "b": 12.015, "c": 3.966}, "sites": [["Sc", "2a", 0, 0, 0], ["Pt", "2c", 0.5, 0, 0.5], ["Pt", "4i", 0, 0.3387, 0], ["Pt", "4j", 0, 0.1687, 0.5]], "relaxed_in": "r²SCAN", "before_relaxation": {"source": "a calculated one from the Alexandria database", "space_group": "Cmmm", "cell": {"a": 3.973, "b": 12.125, "c": 3.986}, "sites": [["Sc", "2a", 0, 0, 0], ["Pt", "2c", 0.5, 0, 0.5], ["Pt", "4i", 0, 0.3384, 0], ["Pt", "4j", 0, 0.1686, 0.5]]}}, "notes_on_the_results": {"notes": ["The relaxed crystal is itself among the listed phases, one from Alexandria.", "No lower state came from starting with parallel or opposed spins."]}, "run_times": {"relaxation_and_ground_state": ["The learned potential PET-MAD, first guess at the structure, which DFT may not use (6 atoms): 10 s on 4 vCPUs (AMD EPYC).", "Our DFT code, r²SCAN single point, 19 runs (6 atoms): from 8 s (324 k-points, light settings) to 29 s (324 k-points, spin-polarised, light settings) on 4 vCPUs (AMD EPYC), summing to 5.4 min.", "Our DFT code, r²SCAN relaxation (6 atoms, 400 k-points, 6 steps): 17 s on 4 vCPUs (AMD EPYC).", "Our DFT code, r²SCAN relaxation (6 atoms, 972 k-points, 4 steps): 14 s on 16 vCPUs (AMD EPYC).", "Our DFT code, r²SCAN single point with band energies (6 atoms, 480 k-points, bands at 358 k-points): 9 s on 16 vCPUs (AMD EPYC).", "Our DFT code, r²SCAN single point with density of states (6 atoms, 288 k-points, 2,304-point k-mesh for the density of states): 15 s on 4 vCPUs (AMD EPYC).", "Our DFT code, r²SCAN+SOC single point with density of states (6 atoms, 288 k-points, 2,304-point k-mesh for the density of states): 22 s on 16 vCPUs (AMD EPYC).", "Together these used 37 vCPU-minutes."]}}